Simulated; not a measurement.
{"formula": "Ni2AsSe3", "space_group": "P-3m1", "property": "Bader charges", "method": {"name": "r²SCAN+rVV10, with Bader's analysis of the density", "program": "our DFT code", "known_error": "In our tests on over 100 crystals, our DFT code's and VASP's mean charges of an element differed by 0.01 e in the median, and by about 0.3 e at most, in perchlorates, where our DFT code's match a calculation with all the electrons."}, "notes": ["Sites are numbered by element in the order of the structure's list, and are given only where an element's atoms differ by 0.05 e or more.", "A Bader charge is not an oxidation state: in a salt it's usually smaller, and in an alloy it also counts how the atoms share the space.", "Our own script averages the atoms' charges, and gives any maximum of the density on a bond between two like atoms of a non-metal or metalloid to those atoms.", "Electrons between the atoms, as in an electride, count as an atom's unless the density has a maximum there."], "values": {"mean_charges_e": {"Ni": 0.36, "As": 0.07, "Se": -0.27}, "charges_of_unlike_sites_e": {"Ni1": 0.47, "Ni2": 0.32}, "mean_basin_volumes_Å3": {"Ni": 10.8, "As": 19.7, "Se": 21.0}}, "structure": {"cell": {"a": 7.128, "c": 4.752}, "sites": [["Ni", "1a", 0, 0, 0], ["Ni", "3e", 0.5, 0, 0], ["As", "2d", "1/3", "2/3", 0.2661], ["Se", "6i", 0.1718, 0.8282, 0.7521]], "relaxed_in": "r²SCAN+rVV10", "starting_structure": "a calculated one from the Alexandria database"}, "ground_state": {"method": "r²SCAN+rVV10", "program": "our DFT code", "energy_above_hull_meV_per_atom": 76, "magnetic_order": "none"}, "run_times": {"this_property": ["Our DFT code, r²SCAN+rVV10 single point with Bader charges (12 atoms, 528 k-points): 17 s on 16 vCPUs (Intel Xeon)."]}}